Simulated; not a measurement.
{"formula": "BaAlGe3", "space_group": "Fmm2", "property": "relaxed structure and formation energy", "method": {"name": "r²SCAN", "program": "dft", "known_error": "On alloys and other crystals with few anions or none in our tests, it missed measured formation enthalpies by 0.05 eV per atom and volumes by 1.5% on average. Its competing phases and elements may have used any of our builds. Put on one zero, their energies agreed within 0.13 meV per atom in nine of ten, but about one magnetic run in fifty ended in another state."}, "notes": ["A learned potential took the relaxation's first steps, and DFT finished it. No distortion of lower symmetry was looked for, except any that an order of spins or orbitals brings, so the crystal may be unstable against one.", "The hull is built from a list of measured and predicted phases of these elements, in the same method. Most of those were relaxed by a learned potential and then loosely by DFT, which in a few left the potential's cell as it was.", "The states at the Fermi level are averaged over about 0.1 eV.", "A label such as Ge1 counts that element's sites, in the structure's order.", "The formation energy is relative to bcc Ba, fcc Al and diamond Ge.", "Our list of phases has no other structure of this formula, so none was compared."], "values": {"formation_energy_eV_per_atom": -0.333, "energy_above_hull_meV_per_atom": 103, "cohesive_energy_eV_per_atom": 3.79, "band_gap_eV": 0.0, "states_at_fermi_level_per_eV_per_atom": 0.31, "unenhanced_sommerfeld_coefficient_mJ_per_K2_per_mol_of_atoms": 0.72, "density_g_per_cm3": 5.45, "volume_Å3_per_atom": 23.28, "magnetic_order": "none", "dimensions_of_bonding": 3, "is_polar": true, "nearest_neighbours_Å": {"Al–Ge": 2.64, "Ba–Ge": 3.44}, "neighbours": {"Ba": "13 Ge at 3.44 to 3.71 Å and 5 Al (1 at 3.54, 2 at 3.68 and 2 at 3.73 Å)", "Al": "5 Ge (1 at 2.64 and 4 at 2.68 Å) and 5 Ba (1 at 3.54, 2 at 3.68 and 2 at 3.73 Å)", "Ge1": "1 Al at 2.64 Å, 4 Ge at 2.70 Å and 5 Ba (1 at 3.60, 2 at 3.66 and 2 at 3.71 Å)", "Ge2": "2 Al at 2.68 Å, 2 Ge at 2.70 Å and 4 Ba (2 at 3.44 and 2 at 3.46 Å) [4 more Ge at 3.42 to 3.48 Å]"}, "lowest_mixture_of_other_formulas": [{"formula": "BaAl2Ge2", "space_group": "Pnma", "share_of_atoms": 0.5, "formation_energy_eV_per_atom": -0.495, "structure_is_from": "the Materials Project"}, {"formula": "BaGe2", "space_group": "Pnma", "share_of_atoms": 0.3, "formation_energy_eV_per_atom": -0.631, "structure_is_from": "the Materials Project"}, {"formula": "Ge", "share_of_atoms": 0.2}], "energy_above_that_mixture_meV_per_atom": 103}, "structure": {"cell": {"a": 6.849, "b": 6.951, "c": 9.78}, "sites": [["Ba", "4a", 0, 0, 0], ["Al", "4a", 0, 0, 0.362], ["Ge", "4a", 0, 0, 0.6315], ["Ge", "8b", 0.25, 0.25, 0.2486]], "relaxed_in": "r²SCAN", "before_relaxation": {"source": "a calculated one from the Alexandria database", "space_group": "Fmm2", "cell": {"a": 6.834, "b": 7.073, "c": 9.881}, "sites": [["Ba", "4a", 0, 0, 0], ["Al", "4a", 0, 0, 0.3617], ["Ge", "4a", 0, 0, 0.6308], ["Ge", "8b", 0.25, 0.25, 0.2491]]}}, "notes_on_the_results": {"notes": ["No moments survive from a start with parallel spins."]}, "run_times": {"relaxation_and_ground_state": ["The learned potential PET-MAD, first guess at the structure, which DFT may not use (5 atoms): 14 s on 4 vCPUs (AMD EPYC).", "r²SCAN single point, 3 runs (5 atoms): from 7 s (245 k-points, light settings) to 12 s (245 k-points, spin-polarised, light settings) on 4 vCPUs (AMD EPYC), summing to 31 s.", "r²SCAN relaxation, 2 runs (5 atoms, 360 k-points): 13 s (3 steps) and 24 s (6 steps) on 4 vCPUs (AMD EPYC).", "r²SCAN relaxation (5 atoms, 768 k-points, 8 steps): 17 s on 16 vCPUs (AMD EPYC).", "r²SCAN single point with band energies (5 atoms, 400 k-points, bands at 343 k-points): 8 s on 16 vCPUs (AMD EPYC).", "Together these used 12 vCPU-minutes."]}}